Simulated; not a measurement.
{"material": "amorphous SiO₂/largely crystalline HfO₂ with an oxide layer of 50% Sn and 50% Te", "family": "dipole layers between amorphous silica and largely crystalline hafnia", "design": {"dopant": "Sn", "codopant": "Te", "share": 50}, "added_cations_1e14_per_cm2": {"Sn": 3.63, "Te": 3.63}, "method": "Learned potentials made this structure. NEP89 quenched the two films, and PET-MAD relaxed them, and then, with every mass set to 25 u, melted the middle of the stack at 5000 K, held it at 3200 K for 4.5 ps, cooled it to 1400 K in 9 ps and then to 100 K, and relaxed it. r²SCAN at 500 eV (PAW, Γ point, dipole correction) then relaxed it for up to 12 steps, towards 0.12 eV/Å. Atoms tagged 0 stayed where the potentials put them, and those tagged 2 moved as one body. The undoped stacks' and crystalline oxides' values were calculated beforehand in the DFT code, with the same PAW files. A threshold shift is the vacuum step of a blank, which is the same stack with a layer of HfO₂, less this stack's.", "check_against_measurements": "This method missed its check: for six elements, differences between mean shifts were 0.32 V off, where 0.25 was allowed and predicting no change gives 0.44. That supports a large change's direction, and not its size. The other quantities are unchecked. No measured shift was compared for Sn. No measured shift was compared for Te.", "limits": "There is no silicon channel, gate metal or fixed charge, and the layer was put at the interface by hand. The potentials have no explicit long-range electrostatics. PET-MAD's energies favour large dipoles more than r²SCAN's do, so it probably exaggerates differences between layers. The slab's free faces can set its gap. The melt's height is fixed by an assumed volume for each oxide, which the added thickness mostly repeats.", "note": "This is one small glass. Its step scatters from glass to glass by 0.6 to 1.2 V, depending on the layer, so only the mean of many is a prediction. A state's shares are as the DFT code divides it among the atoms, and another division would give other shares.", "zero_of_the_shifts": "The blank only adds HfO₂ to HfO₂, which should shift nothing, yet its vacuum step lies 0.26 ± 0.05 V from that of the stack with no layer, for an unknown cause. So the zero of these shifts is unsure by about that much, and those from the blank were mostly more negative than the measured ones.", "threshold_shift_of_all_cells_V": {"mean": -0.39, "standard_error": 0.078, "cells": 126, "mean_from_the_stack_with_no_layer": -0.134}, "r2SCAN": {"vacuum_step_hafnia_less_silica_eV": -2.167, "slab_gap_eV": 2.724, "highest_filled_state_shares": {"O": 0.95, "Si": 0.04, "Hf": 0.0, "Sn": 0.0, "Te": 0.01}, "lowest_empty_state_shares": {"O": 0.52, "Si": 0.0, "Hf": 0.08, "Sn": 0.27, "Te": 0.12}, "threshold_shift_V": 0.465, "largest_force_left_eV_per_angstrom": 0.115, "dopants": {"Sn": {"effective_coordination_number": 4.88, "oxygen_bond_angstrom": 2.023, "share_of_its_oxygens_on_Si": 0.11, "share_of_its_oxygens_on_Hf": 0.61}, "Te": {"effective_coordination_number": 3.16, "oxygen_bond_angstrom": 1.906, "share_of_its_oxygens_on_Si": 0.18, "share_of_its_oxygens_on_Hf": 0.27}}, "Si_O_Si_bridges": 46, "oxygens_on_one_Si": 5, "O_O_bonds": 0}, "structure_from_the_learned_potentials": {"cell_angstrom": [10.5, 10.5, 30.0], "elements": "O O O O O Si Si Si Si O Si Si O O O O O O O O Si Si O O Si Si O O O O Si O O Si Si O O Si O O Si Si Si Si O Si O O O O O O Si Si O O O Si O O O O O Si O O O O O Si O O Hf O Hf Hf Hf Hf O O O O O O O O O O O Hf O O O O O O O O O O O O O O Hf Hf Hf O O O O O Hf Hf Hf O O O O O Hf Hf Hf Hf Hf Hf O Hf O Hf Hf O O O O O Hf Hf O O Hf O O O Sn Te O O O Sn Te O O Sn O O O O Te Te O O O O O Sn O O", "tags": "011010011110010011100101011000111100001111111011100001110000000000111001221111211121211221222121121212211212212121211212122122221122111121222112111111111111111111111111", "positions_angstrom": [[1.5, 6.109, 8.765], [9.933, 1.643, 12.089], [7.875, 7.856, 11.546], [9.453, 1.032, 5.438], [9.91, 6.847, 12.913], [4.208, 8.184, 6.443], [9.647, 2.476, 6.233], [9.05, 5.554, 13.494], [9.472, 7.866, 11.675], [3.979, 9.454, 10.942], [8.318, 4.637, 9.524], [3.072, 6.487, 8.632], [7.533, 4.379, 8.134], [9.655, 4.182, 12.89], [8.498, 3.562, 5.82], [2.8, 2.696, 7.757], [2.286, 1.587, 10.059], [0.864, 3.531, 11.077], [5.579, 7.574, 12.147], [9.347, 2.106, 7.796], [7.524, 4.675, 6.548], [9.876, 3.2, 11.631], [7.769, 8.031, 7.877], [2.575, 2.132, 12.594], [6.704, 9.218, 7.907], [10.498, 6.513, 9.013], [7.528, 5.768, 12.937], [3.265, 4.152, 5.673], [8.193, 6.123, 6.163], [9.105, 8.671, 5.637], [2.308, 2.806, 11.146], [5.693, 1.89, 13.279], [9.06, 0.448, 9.964], [6.27, 0.62, 12.474], [9.963, 10.041, 5.949], [0.976, 9.902, 5.43], [5.645, 8.907, 6.722], [2.952, 1.328, 8.622], [5.912, 0.729, 10.914], [9.942, 9.414, 11.941], [6.824, 6.483, 11.571], [4.488, 8.71, 12.3], [9.185, 0.303, 11.589], [4.026, 5.346, 11.27], [9.79, 5.086, 9.062], [2.338, 2.895, 6.2], [7.823, 0.283, 12.51], [3.59, 6.497, 10.183], [7.629, 5.871, 10.25], [3.351, 7.867, 7.796], [0.69, 3.065, 6.068], [9.98, 10.101, 7.572], [4.397, 5.188, 6.311], [5.031, 10.258, 9.986], [5.903, 9.103, 9.301], [5.613, 5.29, 11.384], [5.934, 4.643, 6.108], [2.359, 10.478, 6.045], [3.961, 5.355, 7.879], [3.424, 9.337, 5.623], [2.252, 0.192, 7.677], [2.692, 1.472, 5.45], [4.458, 0.77, 8.885], [8.807, 7.499, 6.77], [10.143, 7.243, 7.633], [4.354, 6.725, 5.696], [10.27, 7.4, 10.335], [8.651, 3.404, 10.554], [3.45, 3.892, 10.788], [9.003, 0.622, 8.353], [7.481, 0.161, 7.923], [3.375, 5.625, 12.756], [3.932, 5.033, 24.141], [5.082, 3.282, 24.566], [0.507, 10.27, 19.143], [8.262, 1.462, 20.49], [0.274, 6.838, 19.091], [5.548, 10.367, 19.077], [10.332, 3.292, 24.57], [4.062, 10.282, 20.532], [4.072, 6.781, 20.642], [7.211, 4.432, 18.786], [2.64, 3.29, 24.517], [9.35, 6.855, 20.574], [5.402, 5.033, 22.752], [1.595, 5.007, 18.85], [1.53, 6.763, 20.86], [5.401, 8.535, 22.75], [10.328, 10.291, 24.565], [8.277, 8.651, 20.446], [7.886, 10.289, 24.515], [7.928, 8.539, 22.558], [5.403, 1.536, 22.747], [1.592, 10.286, 20.864], [2.637, 10.286, 24.512], [1.733, 8.459, 18.897], [6.935, 7.834, 15.55], [2.681, 1.542, 22.558], [1.51, 3.337, 20.883], [2.679, 8.54, 22.553], [4.083, 6.714, 15.395], [5.079, 10.285, 24.562], [5.076, 6.783, 24.565], [7.056, 1.594, 18.763], [8.446, 5.148, 17.043], [1.267, 10.292, 23.04], [2.966, 1.602, 20.476], [7.93, 5.038, 22.56], [10.328, 6.788, 24.566], [6.828, 6.756, 20.786], [7.885, 6.792, 24.516], [9.691, 8.684, 18.86], [6.52, 3.286, 23.04], [0.318, 3.295, 19.126], [1.27, 3.292, 23.042], [9.455, 3.265, 17.182], [9.361, 3.228, 20.565], [7.932, 1.541, 22.559], [6.773, 10.372, 20.875], [7.889, 3.289, 24.517], [5.579, 3.342, 19.431], [3.929, 8.534, 24.138], [9.18, 8.538, 24.143], [8.263, 5.027, 20.43], [6.516, 6.785, 23.041], [9.183, 5.038, 24.144], [2.635, 6.79, 24.508], [3.935, 1.535, 24.141], [4.048, 3.385, 20.796], [2.898, 5.077, 20.419], [6.518, 10.287, 23.04], [0.151, 8.54, 22.753], [7.226, 9.215, 18.744], [6.835, 3.237, 20.976], [8.643, 10.179, 16.392], [9.646, 5.08, 18.886], [9.183, 1.541, 24.144], [3.028, 8.509, 20.439], [0.153, 1.544, 22.754], [2.68, 5.035, 22.556], [1.265, 6.789, 23.037], [6.441, 5.051, 16.193], [4.627, 8.506, 18.833], [0.151, 5.039, 22.751], [3.846, 1.378, 13.826], [2.536, 9.601, 16.366], [4.473, 1.687, 19.048], [5.173, 9.997, 13.145], [4.556, 5.039, 18.897], [8.511, 1.487, 17.123], [5.434, 2.282, 16.659], [2.616, 0.186, 14.788], [8.93, 5.403, 15.08], [5.582, 6.76, 19.16], [5.289, 0.413, 16.955], [4.103, 2.612, 15.385], [1.745, 8.126, 15.5], [9.648, 6.872, 17.148], [6.03, 6.319, 14.868], [2.573, 6.764, 14.175], [9.405, 10.295, 20.774], [3.181, 8.292, 13.178], [0.973, 10.328, 17.083], [7.277, 6.777, 18.039], [1.639, 1.656, 18.969], [8.238, 8.384, 17.126], [7.124, 2.195, 15.815], [9.646, 1.324, 18.826]]}, "structure_after_r2SCAN": {"cell_angstrom": [10.5, 10.5, 30.0], "elements": "O O O O O Si Si Si Si O Si Si O O O O O O O O Si Si O O Si Si O O O O Si O O Si Si O O Si O O Si Si Si Si O Si O O O O O O Si Si O O O Si O O O O O Si O O O O O Si O O Hf O Hf Hf Hf Hf O O O O O O O O O O O Hf O O O O O O O O O O O O O O Hf Hf Hf O O O O O Hf Hf Hf O O O O O Hf Hf Hf Hf Hf Hf O Hf O Hf Hf O O O O O Hf Hf O O Hf O O O Sn Te O O O Sn Te O O Sn O O O O Te Te O O O O O Sn O O", "tags": "011010011110010011100101011000111100001111111011100001110000000000111001221111211121211221222121121212211212212121211212122122221122111121222112111111111111111111111111", "positions_angstrom": [[1.5, 6.109, 8.765], [9.91, 1.71, 12.111], [7.891, 7.884, 11.5], [9.453, 1.032, 5.438], [9.935, 6.904, 12.851], [4.208, 8.184, 6.443], [9.647, 2.476, 6.233], [9.051, 5.671, 13.493], [9.488, 7.931, 11.635], [3.965, 9.555, 10.928], [8.263, 4.675, 9.548], [3.072, 6.487, 8.632], [7.533, 4.379, 8.134], [9.586, 4.246, 12.931], [8.498, 3.562, 5.82], [2.8, 2.696, 7.757], [2.293, 1.659, 10.056], [0.811, 3.598, 11.088], [5.58, 7.716, 12.11], [9.347, 2.106, 7.796], [7.524, 4.675, 6.548], [9.83, 3.267, 11.658], [7.769, 8.031, 7.877], [2.557, 2.252, 12.584], [6.704, 9.218, 7.907], [10.507, 6.548, 9.021], [7.503, 5.893, 12.998], [3.265, 4.152, 5.673], [8.193, 6.123, 6.163], [9.105, 8.671, 5.637], [2.267, 2.893, 11.123], [5.774, 2.005, 13.235], [9.069, 0.481, 9.969], [6.304, 0.698, 12.451], [9.963, 10.041, 5.949], [0.976, 9.902, 5.43], [5.645, 8.907, 6.722], [2.952, 1.328, 8.622], [5.954, 0.767, 10.889], [9.954, 9.468, 11.942], [6.788, 6.547, 11.598], [4.485, 8.846, 12.283], [9.199, 0.355, 11.592], [3.959, 5.454, 11.317], [9.741, 5.16, 9.156], [2.338, 2.895, 6.2], [7.84, 0.311, 12.516], [3.6, 6.572, 10.175], [7.483, 5.867, 10.256], [3.351, 7.867, 7.796], [0.69, 3.065, 6.068], [9.98, 10.101, 7.572], [4.397, 5.188, 6.311], [5.063, 10.288, 9.976], [5.913, 9.109, 9.309], [5.532, 5.384, 11.556], [5.934, 4.643, 6.108], [2.359, 10.478, 6.045], [3.961, 5.355, 7.879], [3.424, 9.337, 5.623], [2.252, 0.192, 7.677], [2.692, 1.472, 5.45], [4.458, 0.77, 8.885], [8.807, 7.499, 6.77], [10.143, 7.243, 7.633], [4.354, 6.725, 5.696], [10.305, 7.493, 10.304], [8.6, 3.449, 10.589], [3.388, 4.012, 10.808], [9.003, 0.622, 8.353], [7.481, 0.161, 7.923], [3.221, 5.805, 12.758], [3.93, 5.639, 24.136], [5.08, 3.888, 24.56], [0.543, 10.854, 19.078], [8.27, 2.042, 20.491], [0.282, 7.419, 19.099], [5.546, 10.952, 19.08], [10.33, 3.898, 24.564], [4.057, 10.875, 20.531], [4.076, 7.367, 20.648], [7.212, 5.019, 18.782], [2.638, 3.895, 24.511], [9.35, 7.454, 20.574], [5.4, 5.639, 22.747], [1.598, 5.596, 18.847], [1.526, 7.35, 20.865], [5.399, 9.141, 22.744], [10.326, 10.896, 24.559], [8.288, 9.247, 20.444], [7.884, 10.895, 24.51], [7.926, 9.145, 22.553], [5.401, 2.142, 22.742], [1.587, 10.882, 20.836], [2.635, 10.892, 24.507], [1.756, 9.008, 18.91], [6.948, 8.445, 15.619], [2.679, 2.147, 22.552], [1.51, 3.932, 20.875], [2.677, 9.146, 22.547], [4.147, 6.955, 15.369], [5.077, 10.891, 24.557], [5.075, 7.389, 24.559], [7.053, 2.204, 18.755], [8.472, 5.716, 17.041], [1.265, 10.897, 23.034], [2.961, 2.197, 20.462], [7.928, 5.643, 22.555], [10.326, 7.394, 24.56], [6.818, 7.352, 20.795], [7.883, 7.398, 24.51], [9.707, 9.265, 18.854], [6.518, 3.891, 23.035], [0.311, 3.885, 19.115], [1.268, 3.898, 23.036], [9.452, 3.836, 17.235], [9.355, 3.81, 20.551], [7.93, 2.147, 22.554], [6.765, 10.984, 20.873], [7.887, 3.895, 24.512], [5.581, 3.932, 19.413], [3.928, 9.14, 24.133], [9.178, 9.144, 24.138], [8.26, 5.619, 20.423], [6.514, 7.391, 23.035], [9.181, 5.644, 24.139], [2.634, 7.396, 24.503], [3.933, 2.141, 24.135], [4.047, 3.982, 20.781], [2.899, 5.667, 20.413], [6.516, 10.892, 23.034], [0.149, 9.146, 22.748], [7.251, 9.842, 18.742], [6.824, 3.847, 20.969], [8.715, 10.774, 16.443], [9.656, 5.672, 18.904], [9.182, 2.146, 24.139], [3.039, 9.097, 20.448], [0.151, 2.15, 22.748], [2.679, 5.641, 22.55], [1.263, 7.395, 23.032], [6.514, 5.66, 16.178], [4.65, 9.086, 18.859], [0.149, 5.645, 22.746], [3.912, 1.609, 13.774], [2.601, 9.907, 16.373], [4.479, 2.269, 19.054], [5.195, 10.108, 13.131], [4.558, 5.636, 18.898], [8.487, 2.079, 17.133], [5.384, 2.802, 16.586], [2.729, 0.436, 14.789], [9.026, 5.703, 15.093], [5.592, 7.34, 19.161], [5.281, 0.96, 16.963], [4.141, 2.981, 15.217], [1.787, 8.444, 15.541], [9.628, 7.444, 17.123], [6.115, 6.917, 14.867], [2.595, 6.981, 14.209], [9.401, 10.882, 20.784], [3.185, 8.464, 13.183], [1.112, 10.799, 17.067], [7.29, 7.382, 18.087], [1.64, 2.253, 18.946], [8.26, 8.982, 17.148], [7.1, 2.737, 15.817], [9.644, 1.88, 18.82]]}, "run_times": ["melt and quench of 2 cells with the learned potential PET-MAD, 64 runs (168 atoms): 2,907 to 5,144 s each on 4 vCPUs (AMD EPYC).", "r²SCAN relaxation, 128 runs (168 atoms): 144 to 926 s each on 16 vCPUs (AMD EPYC, Intel Xeon).", "HSE06 single point, 4 runs (168 atoms): 432 to 620 s each on 16 vCPUs (AMD EPYC)."]}